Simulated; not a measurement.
{"reaction": "MoF → Mo + F", "what": "Loss of F from molybdenum monofluoride as a radical, in the gas", "about": "Each species is calculated as one uncharged molecule in vacuum, in its lowest form found, whatever its form in a real solid, liquid or vapour. Molecules are chosen to fill series, and some have never been made.", "series": ["Loss of F from MF as a radical, in the gas", "Loss of X from MoX as a radical, in the gas", "Loss of F from MoFₙ as a radical, in the gas"], "method": {"program": "The DFT code, in Gaussian basis sets, with all electrons and scalar relativity (X2C).", "structures": "Shapes, conformers and spins were searched with the learned potential OrbMol-v2. The lowest few of each spin were then relaxed in PBE0-D3(BJ), which also gave the harmonic vibrations. That used x2c-TZVPPall on C and H, and the energies' basis on other atoms.", "energies": "Single points on those structures, each with a search for lower electronic states, in x2c-TZVPPall (quadruple zeta from K on) with added diffuse functions, and with no counterpoise correction. Open shells are unrestricted, and so is a singlet where that lowers it. Each species has the spin that is lowest in ωB97M-V, which is the main method. ωB97M(2) is a double hybrid. Its second-order term can fail badly for a partly filled d shell, above all in the first row.", "CCSD(T)": "On restricted Hartree–Fock orbitals, in x2c-TZVPPall, plus MP2's change on going to x2c-QZVPPall with added diffuse functions. Hf to Hg instead have cc-pwCVTZ-PP and cc-pwCVQZ-PP, with core potentials. The valence is correlated, with any shells just under it, and the rest is frozen. It isn't extrapolated to a complete basis.", "thermal_terms": "An ideal gas at 1 bar, of rigid rotors with PBE0-D3(BJ)'s unscaled harmonic vibrations. The entropy of modes under about 100 cm⁻¹ is damped by Grimme's formula. Only one conformer counts, so entropies and free energies of floppy molecules are rough. All the methods share these terms, and the spin–orbit shift.", "charges_and_bond_orders": "Intrinsic charges and spin populations come from the DFT code's own form of intrinsic atomic orbitals, and bond orders are Wiberg–Mayer indices in similar orbitals.", "spin_orbit_coupling": "Its shift is that of self-consistent two-component PBE0, in a triple-zeta basis with spin–orbit core potentials on heavy atoms. A light degenerate radical has its first-order lowering instead, and a free F, Cl or Br atom has its hydride's shift plus that lowering (an atom's from the DFT code's built-in PBE atom)."}, "check_against_measurements": "On 30 measured transition metals' bond enthalpies (nearly all to F, Cl or methyl, and none of them to Zr or Hf), ωB97M-V is off by a mean of 18 kJ/mol (4.8%), and passes the marks that were set beforehand. Its changes between like molecules are 23% off, and 47 of the 49 clear ones have the right sign. The other methods' mean errors are PBE0-D3(BJ) 3.7%, r²SCAN-D4 6.2%, ωB97M(2) 5.3%, CCSD(T) 3.8% on 25. CCSD(T)'s leaves out 1 case with a free Cu atom or opposed spins, withheld by a rule made after this check showed that such values can be far off.", "check_of_the_search": "Of 139 random reactions that were searched again, with 2.5 times the effort and other random starts, 0 of 263 species and 2 of 32 saddles came out over 4 kJ/mol lower. The largest fall in a barrier was 41 kJ/mol (13%). The reaction enthalpies moved by a mean of 0.1 kJ/mol (0.04%). That leaves out 1 whose repeat hadn't ended.", "products_less_reactants": {"enthalpy_at_298_K_kJ_per_mol": {"ωB97M-V": 472.6, "PBE0-D3(BJ)": 454.0, "r²SCAN-D4": 468.5, "ωB97M(2)": 470.3, "CCSD(T)": 459.5}, "agreement": "The 5 values agree on its sign. They span 19 kJ/mol, or 4% of ωB97M-V's.", "its_parts_kJ_per_mol": {"ωB97M-V electronic energy": 474.1, "spin–orbit shift": -1.4, "PBE0-D3(BJ) zero-point energy": -3.7, "heating to 298 K": 3.6}, "PBE0-D3(BJ)_entropy_at_298_K_J_per_mol_K": 93, "ωB97M-V_Gibbs_energy_at_1_bar_kJ_per_mol": {"298 K": 445, "500 K": 425, "700 K": 406}, "D3(BJ)_dispersion's_part_of_PBE0's_value_kJ_per_mol": 1.4}, "the_broken_bond_in_PBE0-D3(BJ)": {"ligand": "F", "distances_Å": {"Mo–F": 1.891}, "bond_order": 0.79, "relaxed_force_constant_N_per_m": 363, "ligand's_intrinsic_charge_e": -0.57, "ligand's_Bader_charge_e": -0.7, "electronic_energy_to_part_the_unrelaxed_fragments_kJ_per_mol": 455, "their_relaxation_afterwards_kJ_per_mol": {"the rest": 0, "the ligand": 0}}, "ceilings_on_the_rate": {"method": "A rough ceiling, as no path was searched: the equilibrium constant, times the rate at which the two products would rejoin if every collision of hard spheres 5 Å across did so, and at most kT/h. A barrier to rejoining, a change of spin or the need to line up makes the real rate lower, perhaps by powers of ten. It's the forward rate alone, in the high-pressure limit, so a small molecule at a reactor's pressure can be far slower, and a surface far faster. The rates aren't checked against measurements, and an error of 10 kJ/mol changes one 8-fold at 300 °C. The methods share their entropies, whose error can be tenfold too, and isn't in the spread.", "200 °C": {"log10_of_the_rate_per_s": {"ωB97M-V": -37.3, "PBE0-D3(BJ)": -35.2, "r²SCAN-D4": -36.8, "ωB97M(2)": -37.0, "CCSD(T)": -35.8}, "spread_across_methods_in_powers_of_ten": 2.1, "in_ωB97M-V": {"set_by": "the products' parting", "ΔH_kJ_per_mol": 474, "log10_of_the_prefactor_of_exp(−ΔH/RT)_per_s": 15.1}}, "300 °C": {"log10_of_the_rate_per_s": {"ωB97M-V": -28.2, "PBE0-D3(BJ)": -26.5, "r²SCAN-D4": -27.8, "ωB97M(2)": -28.0, "CCSD(T)": -27.0}, "spread_across_methods_in_powers_of_ten": 1.7, "in_ωB97M-V": {"set_by": "the products' parting", "ΔH_kJ_per_mol": 475, "log10_of_the_prefactor_of_exp(−ΔH/RT)_per_s": 15.1}}, "400 °C": {"log10_of_the_rate_per_s": {"ωB97M-V": -21.8, "PBE0-D3(BJ)": -20.3, "r²SCAN-D4": -21.5, "ωB97M(2)": -21.6, "CCSD(T)": -20.8}, "spread_across_methods_in_powers_of_ten": 1.4, "in_ωB97M-V": {"set_by": "the products' parting", "ΔH_kJ_per_mol": 476, "log10_of_the_prefactor_of_exp(−ΔH/RT)_per_s": 15.1}}}, "species": [{"species": "MoF", "name": "molybdenum monofluoride", "formula": "FMo", "spin": "sextet", "⟨S²⟩_in_ωB97M-V": 8.755, "spins_tried": ["doublet", "quartet", "sextet"], "starts_relaxed": {"by the learned potential": 30, "by DFT, until clearly higher": 3}, "in_PBE0-D3(BJ)": {"bonds_to_the_centre": [{"ligand": "F", "count": 1, "distances_Å": {"Mo–F": 1.891}, "bond_order": 0.79, "relaxed_force_constant_N_per_m": 363, "ligand's_intrinsic_charge_e": -0.57}], "centre's_charge_e": {"intrinsic": 0.57, "Bader": 0.7}, "centre's_intrinsic_spin_population": 4.92, "dipole_moment_D": 3.45, "highest_filled_level_eV": -5.86, "orbital_gap_eV": 3.68, "zero_point_energy_kJ_per_mol": 3.7, "entropy_at_298_K_J_per_mol_K": 247, "strongest_harmonic_infrared_bands_[cm⁻¹,km/mol]": [[623, 166]], "atoms_Å": "Mo 0.000 0.000 0.000; F -1.870 -0.071 -0.273"}}, {"species": "Mo", "name": "molybdenum atom", "formula": "Mo", "spin": "septet", "⟨S²⟩_in_ωB97M-V": 12.002, "spins_tried": ["singlet", "triplet", "quintet", "septet"], "in_PBE0-D3(BJ)": {"centre's_intrinsic_spin_population": 6.0, "dipole_moment_D": 0.0, "highest_filled_level_eV": -5.14, "orbital_gap_eV": 4.19, "zero_point_energy_kJ_per_mol": 0.0, "entropy_at_298_K_J_per_mol_K": 182, "atoms_Å": "Mo 0.000 0.000 0.000"}}, {"species": "F", "name": "fluorine atom", "formula": "F", "smiles": "[F]", "spin": "doublet", "⟨S²⟩_in_ωB97M-V": 0.752}], "run_times": ["search over shapes, conformers and spins, with the learned potential OrbMol-v2 (2 atoms): 9 s on 4 vCPUs (Intel Xeon).", "PBE0-D3(BJ) relaxations and vibrations, in the DFT code, 3 runs (1 to 2 atoms): 4 to 88 s each on 4 vCPUs (AMD EPYC).", "single points in four functionals, with PBE0's charges and bond orders, in the DFT code, 3 runs (1 to 2 atoms): 3 to 25 s each on 4 vCPUs (AMD EPYC).", "PBE0 single points without and with spin–orbit coupling, in the DFT code, 3 runs (1 to 2 atoms): 3 to 7 s each on 4 vCPUs (AMD EPYC).", "CCSD(T) in a triple-zeta basis, and MP2 in a quadruple-zeta one, in the DFT code, 3 runs (1 to 2 atoms): 4 to 13 s each on 4 vCPUs (AMD EPYC).", "PBE0-D3(BJ) single points of the two unrelaxed fragments, in the DFT code (1 atoms): 6 s on 4 vCPUs (AMD EPYC)."]}